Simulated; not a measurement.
{"formula": "Mn8O10Cl3", "space_group": "P1", "property": "a calculation that gave no result", "of": {"calculation": "magnetocrystalline anisotropy", "settings": {"functional": "r2SCAN", "self-consistent": false}}, "method": {"name": "magnetocrystalline anisotropy, for the crystal as relaxed in r²SCAN+U (U = 1.7 eV on Mn)", "program": "dft"}, "notes": ["The remaining notes are on the crystal's structure and ground state.", "In our tests on oxides of divalent Mn or Ni, the gap in r²SCAN with a U was mostly too narrow, by up to 1.8 eV.", "r²SCAN+U can choose the wrong magnetic order, or give one to a crystal that really has none.", "With a U, an order of the d orbitals can distort a crystal far more than it really does."], "structure": {"cell": {"a": 9.276, "b": 9.276, "c": 9.281, "alpha": 119.69, "beta": 90.46, "gamma": 119.71}, "sites": [["Mn", "1a", 0, 0, 0], ["Mn", "1a", 0.0002, 0.2967, 0.2957], ["Mn", "1a", 0.0004, 0.6486, 0.647], ["Mn", "1a", 0.0042, 0.9997, 0.6421], ["Mn", "1a", 0.0067, 0.2964, 0.6405], ["Mn", "1a", 0.2505, 0.1484, 0.3971], ["Mn", "1a", 0.3472, 0.0001, 0.0048], ["Mn", "1a", 0.3518, 0.0018, 0.6479], ["Mn", "1a", 0.3583, 0.6603, 0.6522], ["Mn", "1a", 0.4979, 0.647, 0.1468], ["Mn", "1a", 0.6432, 0.2971, 0.3002], ["Mn", "1a", 0.6482, 0.2955, 0.6461], ["Mn", "1a", 0.6537, 0.6593, 0.6524], ["Mn", "1a", 0.7504, 0.1483, 0.8972], ["Mn", "1a", 0.9942, 0.6388, 0.2905], ["Mn", "1a", 0.9949, 0.6356, 0.9929], ["O", "1a", 0.0877, 0.8222, 0.2337], ["O", "1a", 0.0957, 0.8438, 0.949], ["O", "1a", 0.0973, 0.1497, 0.2448], ["O", "1a", 0.1005, 0.8446, 0.5409], ["O", "1a", 0.1033, 0.1468, 0.5438], ["O", "1a", 0.1073, 0.4536, 0.5463], ["O", "1a", 0.3016, 0.8559, 0.7536], ["O", "1a", 0.3979, 0.1488, 0.2509], ["O", "1a", 0.404, 0.1496, 0.551], ["O", "1a", 0.4131, 0.4744, 0.5596], ["O", "1a", 0.588, 0.1482, 0.0598], ["O", "1a", 0.5961, 0.1485, 0.7439], ["O", "1a", 0.6035, 0.8554, 0.7506], ["O", "1a", 0.6992, 0.4534, 0.5521], ["O", "1a", 0.8948, 0.442, 0.3452], ["O", "1a", 0.8964, 0.4416, 0.0451], ["O", "1a", 0.8997, 0.4412, 0.7413], ["O", "1a", 0.9037, 0.1486, 0.0517], ["O", "1a", 0.9051, 0.8556, 0.7488], ["O", "1a", 0.9139, 0.1496, 0.7349], ["Cl", "1a", 0.3037, 0.6478, 0.9505], ["Cl", "1a", 0.3054, 0.2566, 0.9533], ["Cl", "1a", 0.3054, 0.6509, 0.3457], ["Cl", "1a", 0.6967, 0.0419, 0.3442], ["Cl", "1a", 0.6975, 0.6488, 0.9501], ["Cl", "1a", 0.6987, 0.6506, 0.3445]], "relaxed_in": "r²SCAN+U (U = 1.7 eV on Mn)", "starting_structure": "a measured one from the Crystallography Open Database"}, "ground_state": {"method": "r²SCAN+U", "program": "dft", "energy_above_hull_meV_per_atom": 0, "magnetic_order": "antiferromagnetic"}, "notes_on_the_results": {"notes": ["The anisotropy is not settled, since the spins' response to spin–orbit coupling comes out unstable. An unstable response may be the method's fault, or the calculated collinear order may be no minimum.", "The remaining notes are on the crystal's structure and ground state.", "The crystal's structure is within 0.1 Å of space group I422.", "The crystal's relaxation began in space group I4/mmm with 42 atoms in the primitive cell, and didn't keep that symmetry."]}, "run_times": {"this_calculation": ["r²SCAN single point with force-theorem magnetic anisotropy, stopped by an error, 2 runs (84 atoms, 12 k-points, spin-polarised): 22 to 23 min each on 16 vCPUs (AMD EPYC).", "r²SCAN single point with force-theorem magnetic anisotropy, stopped by an error (84 atoms, 12 k-points, spin-polarised): 24 min on 32 vCPUs (AMD EPYC).", "Together these used 25 vCPU-hours."]}}